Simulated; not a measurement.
{"formula": "BaAg2GeSe2S2", "space_group": "C2", "property": "large polarons", "method": {"name": "r²SCAN+rVV10, by Fröhlich's model and Feynman's solution of it, from the band masses, the Born charges and the vibrations at Γ, with the response to a field in r²SCAN", "program": "dft", "known_error": "In our tests on six simple semiconductors and halides, the electrons' coupling lay within 20% of the value that follows from measurements in five (listed by Devreese, arXiv:cond-mat/0004497) and was half of it in CuCl (whose measured phonon we took from memory), and holes, edges of d or f bands and compounds of Pb, Bi or Po weren't tested."}, "notes": ["Spin–orbit coupling is left out. Where an edge is made of the levels of Se, other than s levels, it can change that carrier's mass severalfold, and the other values change with the mass.", "Masses are in electron masses, at the polar phonons' energy from each band edge, and α is the Fröhlich coupling. The model leaves out short-range forces, which can trap a carrier whatever its α.", "Here k is in the reciprocal vectors of the cell that is given.", "The remaining notes are on the crystal's structure and ground state.", "r²SCAN+rVV10 puts Cu's and Ag's filled d levels too high, so such a compound's gap is typically 0.6 to 1.1 eV too narrow, and can close."], "caution": "Some of these results are doubtful; see the notes after them.", "values": {"electron_frohlich_coupling": null, "electron_polaron_binding_meV": null, "electron_polaron_mass_m_e": null, "hole_frohlich_coupling": 1.2, "hole_polaron_binding_meV": 24, "hole_polaron_mass_m_e": 0.51, "mean_longitudinal_polar_phonon_meV": 20}, "structure": {"cell": {"a": 10.651, "b": 7.109, "c": 6.9, "beta": 130.51}, "sites": [["Ag", "4c", 0.1905, 0, 0.1749], ["Ba", "2a", 0, 0.4958, 0], ["Ge", "2b", 0, 0.0167, 0.5], ["Se", "4c", 0.1592, 0.8143, 0.4641], ["S", "4c", 0.16, 0.1948, 0.8474]], "relaxed_in": "r²SCAN+rVV10", "starting_structure": "a calculated one from the Open Quantum Materials Database"}, "ground_state": {"method": "r²SCAN+rVV10", "program": "dft", "energy_above_hull_meV_per_atom": 4, "magnetic_order": "none"}, "notes_on_the_results": {"notes": ["ε∞ is 6.55 and ε₀ is 11.7, and 1/ε∞ − 1/ε₀, as a mean over directions, is 0.0672. The longitudinal polar modes that screen most lie between 9 and 48 meV. One mean stands for them only roughly.", "Electrons, at Γ: the conductivity mass is 0.24, and α uses ⟨√m⟩² = 0.25. Summed over the polar modes, α is 0.92, and with a mean phonon of 20 meV the length √(ħ/2mω) is 28.0 Å. The polaron is bound by 18.4 meV, and its mass is 0.28. None of these numbers for the electrons counts as a value, since in r²SCAN+rVV10 another valley at the zone-boundary point k = (1, 0, 0), or a flat stretch of the band, lies within 0.05 eV of their edge, and the model leaves that out.", "Holes, at the zone-boundary point k = (1, 0, 0): the conductivity mass is 0.41, and α uses ⟨√m⟩² = 0.42. Summed over the polar modes, α is 1.20, and with a mean phonon of 20 meV the length √(ħ/2mω) is 21.4 Å. The polaron is bound by 24.0 meV, and its mass is 0.51.", "With so narrow a calculated gap, ε∞ and a light band's mass can be far off, and the polarons' values with them."]}, "run_times": {"this_property": ["r²SCAN+rVV10 finite-difference Γ-point phonons with their ground state (8 atoms, 192 k-points): 2.6 min on 16 vCPUs (AMD EPYC).", "r²SCAN DFPT permittivity and Born charges with their ground state (8 atoms, 192 k-points, further k-points of its own for the field's response): 59 s on 16 vCPUs (AMD EPYC).", "r²SCAN+rVV10 single point with band energies, 2 runs (8 atoms, 5×5×5 k-mesh, bands at 105 k-points): 12 to 13 s each on 16 vCPUs.", "r²SCAN+rVV10 single point with band energies, 2 runs (8 atoms, 5×5×5 k-mesh, bands at 5 k-points): 12 s each on 4 vCPUs (AMD EPYC).", "Together these used 66 vCPU-minutes."]}}